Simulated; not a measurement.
{"property": "formation energy and charge levels of a defect in a 2D semiconductor or insulator", "host": "monolayer ZrS₂ (1T)", "formula": "ZrS2", "defect": "the atoms of N₂ on a site of S", "symbol": "N₂_S", "series": ["Groups on a site of S, in monolayer ZrS₂, with what is put in changing", "Monolayers with N₂ on the site of an anion, with the host changing"], "method": "Plane-wave PAW DFT in our DFT code, on a free-standing monolayer that repeats only in its plane, with no symmetry and no vibrations. r²SCAN+rVV10 made 80 rough relaxations in a cell of 36 sites at one k-point, from different sites, remade bonds, random moves and net spins, and from the lowest neutral shapes among 120 relaxations in a learned potential. The search had no starts from the learned potential PET-MAD. In 3,051 other cases its starts gave a neutral form over 0.1 eV (4% of a typical gap) below the other first starts' in 1.0%, and such a form of another defect in 2.4%. That test covered only neutral states. r²SCAN+rVV10 relaxed the lowest few at each charge in the main cell of 108 sites at Γ, and HSE06, which has no dispersion here, relaxed the lowest few of those, and each charge's shape at the next. r²SCAN+rVV10 also tried HSE06's lowest. rev-vdW-DF2 relaxed only r²SCAN+rVV10's lowest, or failing that HSE06's. Each of these three functionals has its own lattice, which is held. Forces were brought under 0.025 eV/Å. The charges from −2 to +2 were tried. The screened hybrid is a single point on HSE06's structure. It is r²SCAN with a share of exact exchange that follows the sheet's calculated screening, from 9% at short range to 100% at long range. Spin–orbit coupling is only in the values that name it, which are single points with any moment along the normal. Each listed charge's lowest state in the main cell was tested by our DFT code's search for lower electronic states. A charged cell is corrected to a lone defect by our own form of the dielectric-slab correction (after Komsa and others, Phys. Rev. X 4, 031044), with r²SCAN+rVV10's static polarisabilities and the far atoms' potentials. The large cell has 192 sites.", "lab_check_and_known_error": "This kind missed its lab check for levels, sites and ionisation energies, and passed it for the type of doping. The levels were measured by tunnelling in Mo and W dichalcogenides on substrates, while these sheets are free, and are themselves uncertain by 0.1 to 0.35 eV. With spin–orbit shifts added, HSE06's one-electron levels missed 21 measured depths by 0.30 eV on average (14% of the gap, against a mark of 10%), mostly by being shallower, and ordered 87% of clearly different pairs rightly. Its charge transition levels missed 12 by 0.29 eV (15%), the screened hybrid's by 0.27 (14%), and both ordered only 55% rightly. HSE06 had the measured type of doping in 24 of 26 cases, and the site, shape or spin in 10 of 14, some of them measured on thicker crystals, and two hosts' ionisation energies missed by 3% on average. Before doubtful measurements were set aside those were 25 of 29, 10 of 15 and, for three hosts, 6%. No formation energy was checked against a measurement. In r²SCAN+rVV10, and mostly in Mo and W dichalcogenides, a cell about twice as large moved formation energies and levels by 0.02 eV on average (under 1% of the mean energy or gap), though a shallow carrier's can move by 0.2. In that functional VASP repeated 49 formation energies to 0.02 eV on average (0.7% of their mean size), and 99 levels to under 0.01 eV (0.3% of the gap). In 59 cases from across this kind, a search with three times the starts found an HSE06 state that was over 0.1 eV lower (4% of a typical gap) at 10 of 195 charges, by up to 0.85 eV, though at none in a Mo or W dichalcogenide.", "definitions": "A defect counts as named while its guests stay near their sites and no other atom leaves its own by most of a bond. Other defects of the same atoms, such as swaps, weren't searched in full. Charge transition levels are thermodynamic, between the lowest shapes and spins found at each charge, and include the weakly screened energy of charging a sheet in vacuum. Of the band gaps, only the screened hybrid's and G₀W₀'s have that energy too, so a level just beyond another method's edge (a negative depth) can be inside a free sheet's gap. The screened hybrid's depths can be a few tenths of an eV too large, as its gap is mostly wider than G₀W₀'s and lacks spin–orbit coupling. A substrate or a dielectric would narrow the gap, and make donors and acceptors shallower. A carrier spreads over the cell if its mean weight on the outer half of the atoms is over 60% of that on all. A charge that is only such a carrier isn't counted, and a method that doesn't hold a charge has no value for its levels. A defect that is positive at mid-gap acts as a donor, and one that is negative as an acceptor, while a neutral one may still be a deep trap. There two charges are given where a level lies within 0.1 eV, and a neutral defect's spread carrier counts as given up. The screening length is 2π times the in-plane polarisability. One-electron levels are Kohn–Sham eigenvalues above that method's valence band, aligned by the far atoms with no charge correction. They're among the ten bands on either side of the last filled one, less those that spread over the cell. Without spin or spin–orbit coupling each holds two electrons. HSE06's solid reservoirs have r²SCAN+rVV10's cells, which are scaled to its own minimum unless they hold layers, chains or molecules. In a limit that is rich in one of the host's elements, the monolayer sets the other's, and no further compound is considered. A method in which the monolayer is unstable against its elements has no such limits. Heights count from the bent sheet, and nearest atoms are in Å from the defect's middle, with z along the normal. Moments are Hirshfeld's. A small v is a vacancy.", "notes": ["N₂_S(+1) is counted, in r²SCAN+rVV10 and the runs that start from it, with another shape. There: One N lies 0.40 Å outwards and 0.41 Å sideways from a site of S, with 1 N at 1.09 Å and 1 Zr at 2.78 Å. From it, that site's other neighbours are 2 Zr at 3.40 Å. One N lies 1.41 Å outwards from a site of S, with 1 N at 1.09 Å. The sheet bends by 0.2 Å across the cell.", "At the charge +2 the atoms ended in HSE06 as another defect than when neutral, or didn't settle, so the levels and the stable charges leave it out."], "host_values": {"lattice_constants_Å": {"HSE06": [3.678], "r²SCAN+rVV10": [3.678], "rev-vdW-DF2": [3.664]}, "bonds_in_HSE06_Å": {"Zr–S": [2.56]}, "band_gap_eV": {"HSE06": 2.05, "screened hybrid": 2.86, "r²SCAN+rVV10": 1.54, "rev-vdW-DF2": 1.14, "r²SCAN+rVV10 with spin–orbit coupling": 1.49, "G₀W₀ from r²SCAN, on HSE06's structure": 2.77}, "valence_band_from_the_vacuum_eV": {"HSE06": -7.11, "screened hybrid": -7.51, "r²SCAN+rVV10": -6.8, "rev-vdW-DF2": -6.59, "r²SCAN+rVV10 with spin–orbit coupling": -6.76}, "static_screening_length_in_r²SCAN+rVV10_Å": 122.3, "carriers_trapped_by_the_perfect_sheet": {"about": "In the same cells and methods, the sheet with no defect was searched for a pair of holes or of electrons that traps itself, from joined atoms and broken bonds, and in HSE06 for a single carrier, from a few distortions. A positive depth means that they are lower trapped than in the band, and a negative one that the state is metastable. No barrier to trapping was calculated, and none of this was checked against a measurement.", "states": [{"carriers": "two holes", "structure_in_HSE06": "Of the host's atoms, these have drawn together: S–S from 3.68 to 2.08 Å. Of the host's atoms, these have drawn apart: S–Zr from 2.56 to 3.67 Å (×2). The sheet bends by 0.3 Å across the cell.", "transition": "(+2/0)", "above_the_valence_band_eV": {"HSE06": -0.04, "screened hybrid": 0.24, "r²SCAN+rVV10": -0.44}}]}, "formation_energy_eV_per_formula_unit": {"HSE06": -5.29, "r²SCAN+rVV10": -5.19, "rev-vdW-DF2": -4.7}}, "formation_energy_when_neutral_eV": {"from N₂ gas and α-S": {"HSE06": 2.99, "r²SCAN+rVV10": 2.64, "rev-vdW-DF2": 2.4, "r²SCAN+rVV10 in the large cell": 2.67}, "on the two limits": "They are lower bounds, since a guest's own compounds with the host's elements may form first, which can raise them by several eV.", "Zr-rich, with N from N₂ gas": {"HSE06": 0.35, "r²SCAN+rVV10": 0.04, "rev-vdW-DF2": 0.05}, "S-rich, with N from N₂ gas": {"HSE06": 2.99, "r²SCAN+rVV10": 2.64, "rev-vdW-DF2": 2.4}}, "charge_with_the_Fermi_level_at_mid_gap": {"r²SCAN+rVV10": "+2", "rev-vdW-DF2": "+2 or +1"}, "charges_stable_within_the_gap": {"HSE06": [1, -1, -2], "screened hybrid": [1, -1, -2]}, "charge_transition_levels": [{"transition": "(+1/0)", "caution": "Some of these results are doubtful; see the notes after them.", "from_the_vacuum_eV": {"HSE06": -5.85, "screened hybrid": -5.88, "r²SCAN+rVV10": -5.75, "rev-vdW-DF2": -5.73, "r²SCAN+rVV10 with spin–orbit coupling": -5.75, "r²SCAN+rVV10 in the large cell": -5.78}, "above_the_valence_band_eV": {"HSE06": 1.26, "screened hybrid": 1.63, "r²SCAN+rVV10": 1.05, "rev-vdW-DF2": 0.86, "r²SCAN+rVV10 with spin–orbit coupling": 1.01, "r²SCAN+rVV10 in the large cell": 1.02}, "below_the_conduction_band_eV": {"HSE06": 0.79, "screened hybrid": 1.23, "r²SCAN+rVV10": 0.48, "rev-vdW-DF2": 0.27, "r²SCAN+rVV10 with spin–orbit coupling": 0.48, "r²SCAN+rVV10 in the large cell": 0.52}, "notes_on_the_results": {"caution": ["In r²SCAN+rVV10, rev-vdW-DF2, r²SCAN+rVV10 with spin–orbit coupling and r²SCAN+rVV10 in the large cell a carrier spreads over the cell, unlike in HSE06. At the charge +1, r²SCAN+rVV10 has another shape or spin than HSE06, and rev-vdW-DF2 starts from that. At the charge +1 the same atoms were 0.2 eV lower as another defect, in HSE06, which isn't counted. In HSE06 the charge 0 is never the lowest (negative U)."]}}, {"transition": "(0/-1)", "from_the_vacuum_eV": {"HSE06": -5.96, "screened hybrid": -6.08, "r²SCAN+rVV10": -6.02, "rev-vdW-DF2": -5.96, "r²SCAN+rVV10 with spin–orbit coupling": -6.02, "r²SCAN+rVV10 in the large cell": -6.02}, "above_the_valence_band_eV": {"HSE06": 1.15, "screened hybrid": 1.43, "r²SCAN+rVV10": 0.78, "rev-vdW-DF2": 0.63, "r²SCAN+rVV10 with spin–orbit coupling": 0.74, "r²SCAN+rVV10 in the large cell": 0.78}, "below_the_conduction_band_eV": {"HSE06": 0.9, "screened hybrid": 1.43, "r²SCAN+rVV10": 0.75, "rev-vdW-DF2": 0.51, "r²SCAN+rVV10 with spin–orbit coupling": 0.75, "r²SCAN+rVV10 in the large cell": 0.76}, "notes_on_the_results": {"caution": ["In HSE06 the charge 0 is never the lowest (negative U)."]}}, {"transition": "(-1/-2)", "from_the_vacuum_eV": {"HSE06": -5.45, "screened hybrid": -5.48, "r²SCAN+rVV10": -5.45, "rev-vdW-DF2": -5.58, "r²SCAN+rVV10 with spin–orbit coupling": -5.45, "r²SCAN+rVV10 in the large cell": -5.45}, "above_the_valence_band_eV": {"HSE06": 1.66, "screened hybrid": 2.03, "r²SCAN+rVV10": 1.35, "rev-vdW-DF2": 1.02, "r²SCAN+rVV10 with spin–orbit coupling": 1.31, "r²SCAN+rVV10 in the large cell": 1.35}, "below_the_conduction_band_eV": {"HSE06": 0.4, "screened hybrid": 0.83, "r²SCAN+rVV10": 0.19, "rev-vdW-DF2": 0.12, "r²SCAN+rVV10 with spin–orbit coupling": 0.19, "r²SCAN+rVV10 in the large cell": 0.18}}, {"transition": "(+1/-1)", "caution": "Some of these results are doubtful; see the notes after them.", "from_the_vacuum_eV": {"HSE06": -5.9, "screened hybrid": -5.98, "r²SCAN+rVV10": -5.88, "rev-vdW-DF2": -5.85, "r²SCAN+rVV10 with spin–orbit coupling": -5.88, "r²SCAN+rVV10 in the large cell": -5.9}, "above_the_valence_band_eV": {"HSE06": 1.21, "screened hybrid": 1.53, "r²SCAN+rVV10": 0.92, "rev-vdW-DF2": 0.75, "r²SCAN+rVV10 with spin–orbit coupling": 0.88, "r²SCAN+rVV10 in the large cell": 0.9}, "below_the_conduction_band_eV": {"HSE06": 0.85, "screened hybrid": 1.33, "r²SCAN+rVV10": 0.62, "rev-vdW-DF2": 0.39, "r²SCAN+rVV10 with spin–orbit coupling": 0.62, "r²SCAN+rVV10 in the large cell": 0.64}, "notes_on_the_results": {"caution": ["In r²SCAN+rVV10, rev-vdW-DF2, r²SCAN+rVV10 with spin–orbit coupling and r²SCAN+rVV10 in the large cell a carrier spreads over the cell, unlike in HSE06. At the charge +1, r²SCAN+rVV10 has another shape or spin than HSE06, and rev-vdW-DF2 starts from that. At the charge +1 the same atoms were 0.2 eV lower as another defect, in HSE06, which isn't counted."]}}], "agreement_of_the_methods": "HSE06, r²SCAN+rVV10 and rev-vdW-DF2 agree on the sign of the formation energy from the elements, and span 0.59 eV, or 20% of the largest. r²SCAN+rVV10 and rev-vdW-DF2 agree on its charge at mid-gap, though a level lies close to there. From the vacuum, the 4 functionals' (+1/0) levels span 0.15 eV, or 7% of HSE06's gap. From the vacuum, the 4 functionals' (0/-1) levels span 0.12 eV, or 6% of HSE06's gap. From the vacuum, the 4 functionals' (-1/-2) levels span 0.13 eV, or 6% of HSE06's gap. From the vacuum, the 4 functionals' (+1/-1) levels span 0.13 eV, or 6% of HSE06's gap.", "states": [{"charge": 1, "method": "HSE06", "net_spin_μB": 1, "structure": "One N lies 0.11 Å inwards and 0.48 Å sideways from a site of S, with 1 N at 1.14 Å and 2 Zr at 2.36 and 2.53 Å. From it, that site's other neighbours are 1 Zr at 3.29 Å. One N lies 0.60 Å outwards and 0.63 Å sideways from a site of S, with 1 N at 1.14 Å and 1 Zr at 2.48 Å.", "largest_moments_μB": ["N 0.26", "Zr 0.25", "N 0.20", "S 0.07", "Zr 0.07"], "Bader_charges_e": ["N -0.44", "N -0.07"], "one_electron_levels_in_the_gap_eV": {"HSE06": ["0.82: up, filled, 45% on N, 29% on Zr, 26% on S"], "r²SCAN+rVV10 with spin–orbit coupling": []}, "charge_correction_eV": 0.45, "nearest_atoms": ["N 0.31 0.31 1.26", "N -0.31 -0.31 1.99", "Zr 1.80 1.37 -0.22", "Zr -0.12 -1.88 0.09", "Zr -2.30 1.52 -0.34", "S 3.47 0.31 1.35", "S -2.05 -2.90 1.46", "S 1.67 -0.83 -1.50", "S 1.73 -2.87 1.46", "S 1.67 3.43 1.32", "S -0.19 2.35 -1.46", "S -1.92 -0.75 -1.35", "S -2.04 3.39 1.31", "S -3.80 0.40 1.34"]}, {"charge": 0, "method": "HSE06", "net_spin_μB": 0, "structure": "One N lies 0.51 Å outwards and 0.67 Å sideways from a site of S, with 1 N at 1.18 Å and 1 Zr at 2.26 Å. From it, that site's other neighbours are 2 Zr at 3.33 and 3.41 Å. One N lies 0.18 Å inwards and 0.44 Å sideways from a site of S, with 1 N at 1.18 Å and 2 Zr at 2.16 and 2.30 Å.", "Bader_charges_e": ["N -0.21", "N -0.66"], "one_electron_levels_in_the_gap_eV": {"HSE06": ["0.65: filled, 45% on N, 33% on Zr, 23% on S"], "r²SCAN+rVV10 with spin–orbit coupling": ["0.67 (×2): filled", "1.38 (×2): empty"]}, "nearest_atoms": ["N -0.35 -0.32 1.93", "N 0.35 0.32 1.22", "Zr 1.78 1.24 -0.11", "Zr 0.02 -1.70 0.17", "Zr -2.20 1.50 -0.28", "S -1.97 -2.90 1.47", "S 3.58 0.27 1.39", "S 1.81 -0.85 -1.53", "S -0.11 2.36 -1.43", "S 1.85 -2.88 1.47", "S 1.76 3.46 1.37", "S -1.85 -0.75 -1.35", "S -3.73 0.39 1.38", "S -1.97 3.40 1.36"], "next_states_found": [{"higher_by_eV": {"HSE06": 0.14}, "net_spin_μB": 2, "structure": "One N lies 0.42 Å inwards and 0.33 Å sideways from a site of S, with 1 N at 1.21 Å and 3 Zr at 2.15 and 2.47 (×2) Å. One N lies 0.18 Å outwards and 0.71 Å sideways from a site of S, with 1 N at 1.21 Å and 2 Zr at 2.41 Å."}, {"higher_by_eV": {"HSE06": 0.17}, "net_spin_μB": 0, "structure": "One N lies 0.46 Å inwards and 0.31 Å sideways from a site of S, with 1 N at 1.21 Å and 3 Zr at 2.19 and 2.42 (×2) Å. One N lies 0.78 Å sideways from a site of S, with 1 N at 1.21 Å and 2 Zr at 2.29 Å."}]}, {"charge": -1, "method": "HSE06", "net_spin_μB": 1, "structure": "One N lies 0.51 Å inwards and 0.29 Å sideways from a site of S, with 1 N at 1.28 Å and 3 Zr at 2.06 and 2.26 (×2) Å. One N lies 0.07 Å outwards and 0.84 Å sideways from a site of S, with 1 N at 1.28 Å and 2 Zr at 2.18 Å.", "largest_moments_μB": ["N 0.39", "N 0.21", "Zr 0.10", "Zr 0.07", "Zr 0.07"], "Bader_charges_e": ["N -0.94", "N -0.58"], "one_electron_levels_in_the_gap_eV": {"HSE06": ["0.04: up, filled, 47% on S, 37% on N, 16% on Zr", "1.66: down, empty, 39% on Zr, 37% on N, 24% on S"], "r²SCAN+rVV10 with spin–orbit coupling": ["0.07: filled", "0.12: filled", "1.02: empty"]}, "charge_correction_eV": 0.43, "nearest_atoms": ["N 0.00 -0.56 0.95", "N 0.00 0.56 1.55", "Zr 0.00 -2.29 -0.17", "Zr 1.74 0.70 0.24", "Zr -1.75 0.70 0.25", "S 1.88 3.00 1.53", "S -1.88 3.00 1.54", "S 0.00 1.82 -1.31", "S -1.93 -1.27 -1.48", "S 1.92 -1.28 -1.48", "S 1.80 -3.46 1.35", "S -1.80 -3.46 1.35", "Zr 0.00 3.93 0.10", "S -3.68 -0.34 1.53", "S 3.68 -0.34 1.52"]}, {"charge": -2, "method": "HSE06", "net_spin_μB": 0, "structure": "One N lies 0.52 Å inwards and 0.31 Å sideways from a site of S, with 1 N at 1.34 Å and 3 Zr at 1.98 and 2.19 (×2) Å. One N lies 0.11 Å outwards and 0.86 Å sideways from a site of S, with 1 N at 1.34 Å and 2 Zr at 2.12 Å. Of the host's atoms, these have drawn together: Zr–Zr from 3.68 to 3.29 Å. The sheet bends by 0.1 Å across the cell.", "Bader_charges_e": ["N -1.09", "N -0.76"], "one_electron_levels_in_the_gap_eV": {"HSE06": ["0.47: filled, 51% on N, 26% on Zr, 23% on S"], "r²SCAN+rVV10 with spin–orbit coupling": ["0.50 (×2): filled"]}, "charge_correction_eV": 1.79, "nearest_atoms": ["N -0.51 0.29 0.94", "N 0.51 -0.29 1.60", "Zr -1.93 1.11 -0.16", "Zr -0.23 -1.77 0.27", "Zr 1.42 1.08 0.27", "S 3.54 0.11 1.55", "S 1.68 -3.13 1.55", "S -0.14 2.33 -1.48", "S -2.09 -1.04 -1.48", "S 1.59 -0.92 -1.37", "S -2.11 3.30 1.35", "S -3.92 0.17 1.35", "Zr 3.37 -1.95 0.11", "S 1.55 3.35 1.53", "S -2.13 -3.02 1.53"]}], "lowest_neutral_shapes_of_the_search": [{"method": "r²SCAN+rVV10, roughly, in the small cell", "above_the_lowest_eV": 0.0, "net_spin_μB": 2, "structure": "One N lies 0.44 Å inwards and 0.32 Å sideways from a site of S, with 1 N at 1.22 Å and 3 Zr at 2.15 and 2.46 (×2) Å. One N lies 0.15 Å outwards and 0.74 Å sideways from a site of S, with 1 N at 1.22 Å and 2 Zr at 2.40 Å."}, {"method": "r²SCAN+rVV10, roughly, in the small cell", "above_the_lowest_eV": 0.01, "net_spin_μB": 0, "structure": "One N lies 0.43 Å outwards and 0.67 Å sideways from a site of S, with 1 N at 1.19 Å and 1 Zr at 2.28 Å. From it, that site's other neighbours are 2 Zr at 3.21 and 3.35 Å. One N lies 0.26 Å inwards and 0.37 Å sideways from a site of S, with 1 N at 1.19 Å and 2 Zr at 2.17 and 2.31 Å."}, {"method": "r²SCAN+rVV10, roughly, in the small cell", "above_the_lowest_eV": 0.17, "net_spin_μB": 0, "structure": "One N lies 0.38 Å inwards and 0.10 Å sideways from a site of S, with 1 N at 1.20 Å and 3 Zr at 2.32 and 2.40 (×2) Å. One N lies 0.49 Å outwards and 0.73 Å sideways from a site of S, with 1 N at 1.20 Å and 1 Zr at 2.23 Å."}], "run_times": ["r²SCAN+rVV10 single point in our DFT code (36 atoms): 11 s on 4 vCPUs (AMD EPYC).", "r²SCAN+rVV10 rough relaxations of the search, up to eight in turn, in our DFT code, 16 runs (37 atoms): 78 to 830 s each on 4 vCPUs (AMD EPYC 9755).", "relaxations with a learned potential, and not DFT (37 atoms): 8 s on one shared H100.", "r²SCAN+rVV10 single point in our DFT code, 7 runs (108 to 109 atoms): 44 to 206 s each on 16 vCPUs (AMD EPYC, AMD EPYC 9755).", "r²SCAN+rVV10 relaxation in our DFT code, 10 runs (109 atoms): 179 to 468 s each on 16 vCPUs (AMD EPYC 9755).", "HSE06 single point in our DFT code (108 atoms): 15 s on one H200.", "HSE06 relaxation in our DFT code, 18 runs (109 atoms): 16 to 38 s each on one H100.", "HSE06 search for a lower electronic state in our DFT code, 5 runs (109 atoms): 45 to 52 s each on one H100.", "r²SCAN+rVV10 search for a lower electronic state in our DFT code, 7 runs (109 atoms): 403 to 1,073 s each on 16 vCPUs (AMD EPYC 9755).", "screened hybrid single point in our DFT code (108 atoms): 37 s on one H200.", "screened hybrid single point with a search for a lower electronic state in our DFT code, 5 runs (109 atoms): 51 to 116 s each on one H100.", "rev-vdW-DF2 single point in our DFT code (108 atoms): 35 s on 16 vCPUs (AMD EPYC).", "rev-vdW-DF2 relaxation with a search for a lower electronic state in our DFT code, 5 runs (109 atoms): 197 to 563 s each on 16 vCPUs (AMD EPYC 9755).", "r²SCAN+rVV10 spin–orbit single point in our DFT code (108 atoms): 15 s on one H200.", "r²SCAN+rVV10 spin–orbit single point with a search for a lower electronic state in our DFT code, 5 runs (109 atoms): 19 to 36 s each on one H100.", "r²SCAN+rVV10 single point in our DFT code (192 atoms): 12 s on one H200.", "r²SCAN+rVV10 relaxation in our DFT code, 5 runs (193 atoms): 15 to 32 s each on one H100."]}